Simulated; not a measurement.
{"formula": "BaAu2SnSe4", "space_group": "I222", "property": "Mössbauer parameters", "of": {"nucleus": "119Sn"}, "method": {"name": "r²SCAN+rVV10", "program": "dft", "known_error": "In our tests its isomer shifts missed 27 measured ones by 0.12 mm/s on average, and its splittings were typically a quarter off, and too large for tin(II)."}, "notes": ["The parameters are for atoms at rest. Velocities are for the γ ray of 23.87 keV. The splitting has the sign of eQVzz, for the excited level's tabulated quadrupole moment Q of −132 mb (Stone, IAEA, INDC(NDS)-0833, 2021).", "The isomer shift is against CaSnO₃ or SnO₂, from the density at the nucleus by a straight line that is fitted to the measured shifts of 27 sites. How well it ranks similar crystals hasn't been tested.", "Spin–orbit coupling is left out, which can move the gradients at and beside Au and Sn. In our tests it moved some heavy elements' by next to nothing, and Bi's in Bi₂Se₃ by over half."], "caution": "The crystal's structure or ground state is in some doubt; see the notes after the results.", "structure": {"cell": {"a": 6.83, "b": 8.052, "c": 8.375}, "sites": [["Ba", "2a", 0, 0, 0], ["Au", "4j", 0, 0.5, 0.1757], ["Sn", "2c", 0, 0, 0.5], ["Se", "8k", 0.2136, 0.1829, 0.3209]], "relaxed_in": "r²SCAN+rVV10", "starting_structure": "a calculated one, made by putting other elements into a structure from the Materials Project or the Crystallography Open Database and relaxing it with the learned potential PET-OMat"}, "values": {"sites": {"Sn": {"isomer_shift_mm_per_s": 1.7, "quadrupole_splitting_mm_per_s": -0.12, "Vzz_1e21_V_per_m2": 1.39, "asymmetry": 0.13, "Vzz_axis": "along a"}}}, "ground_state": {"method": "r²SCAN+rVV10", "program": "dft", "energy_above_hull_meV_per_atom": 22, "magnetic_order": "none"}, "notes_on_the_results": {"notes": ["By Löwdin's projections, Sn's valence shell holds 1.28 s and 2.06 p electrons, of which the p orbital along the axis of Vzz holds 0.69 electrons, and the two across it 0.69 each on average. These counts move charge from anions to cations, so they compare only between sites with like neighbours, and to about 0.03 electron. In our tests an imbalance of under 0.2 electron followed the gradient poorly. In a few test crystals an s electron was worth about +3.6 mm/s of shift, and a p electron −0.4.", "The remaining notes are on the crystal's structure and ground state.", "The crystal lies 22 meV per atom above another structure of this formula, one built by analogy with a form of BaAu₂SnS₄, in space group C222_1.", "At its size, the gap in r²SCAN+rVV10 is typically 20 to 40% too narrow, by our tests, and can be under half the real one."]}, "run_times": {"this_property": ["r²SCAN+rVV10 single point with electric field gradients (8 atoms, 192 k-points): 25 s on 4 vCPUs (AMD EPYC).", "r²SCAN+rVV10 single point (8 atoms, 192 k-points): 32 s on 4 vCPUs (AMD EPYC).", "Together these used 3.8 vCPU-minutes."]}}